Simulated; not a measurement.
{"formula": "RbAg4Cu3F12", "space_group": "Im-3", "property": "electric field gradients and quadrupole couplings", "method": {"name": "r²SCAN+U (U = 3 eV on Cu)", "program": "dft", "known_error": "In our tests on 74 crystals, none a known magnet or with a U, 83 quadrupole couplings lay typically 10% from the measured ones, but small ones can be far off, and in four salts with nearly degenerate d orbitals Fe's Mössbauer splittings were mostly 1.6 to 3 times too large."}, "notes": ["The gradients are for atoms at rest. Vzz is the tensor's principal value of largest size. A coupling is the size of eQVzz/h, for the isotope's tabulated quadrupole moment Q (Stone, IAEA, INDC(NDS)-0833, 2021).", "The gradients are those of the magnetic state, whose order, uneven filling of the orbitals or slight distortion can give a site a gradient or an asymmetry that the structure's symmetry forbids. Where it makes a site's atoms differ, the largest is given. An NQR line leaves out the hyperfine field of that order, which would split it.", "The remaining notes are on the crystal's structure and ground state.", "r²SCAN+U can choose the wrong magnetic order, or give one to a crystal that really has none."], "caution": "Some of these results are doubtful; see the notes after them.", "values": {"sites": {"Rb": {"Vzz_1e21_V_per_m2": 0.0}, "Ag": {"Vzz_1e21_V_per_m2": 2.8, "asymmetry": 0.0}, "Cu": {"Vzz_1e21_V_per_m2": -12.7, "asymmetry": 0.06, "Vzz_axis": "along ⟨100⟩", "isotope": "63Cu", "quadrupole_coupling_size_MHz": 67.8, "highest_NQR_line_MHz": 33.9}, "F": {"Vzz_1e21_V_per_m2": -8.45, "asymmetry": 0.65}}}, "structure": {"cell": {"a": 8.361}, "sites": [["Rb", "2a", 0, 0, 0], ["Ag", "8c", 0.25, 0.25, 0.25], ["Cu", "6b", 0, 0.5, 0.5], ["F", "24g", 0, 0.1573, 0.3372]], "relaxed_in": "r²SCAN+U (U = 3 eV on Cu)", "starting_structure": "a calculated one from the Alexandria database"}, "ground_state": {"method": "r²SCAN+U", "program": "dft", "energy_above_hull_meV_per_atom": 40, "magnetic_order": "ferromagnetic"}, "notes_on_the_results": {"notes": ["Among the atoms of Cu, Vzz lies along 3 different directions.", "By Löwdin's projections, Cu's d orbitals hold 9.19 electrons, and dxy + dx²−y² − (dxz + dyz)/2 − dz² is −0.71, with z along the axis of Vzz. These counts move charge from anions to cations, so they compare only between sites with like neighbours, and to about 0.03 electron. A positive imbalance makes Vzz more positive, but uneven p orbitals, which aren't counted, often outweigh it.", "At Ag and F, a coarser mesh of k-points may change the gradient by up to a quarter, or by 0.04 × 10²¹ V/m² where it is small.", "The remaining notes are on the crystal's structure and ground state.", "The electrons with a U may settle in several states, and this is the lowest that a search found in this cell.", "The ground state's Fermi level lies about 0.2 eV below a gap of about 1.6 eV, with 1 hole between them for every 20 atoms. A functional without exact exchange, or a high symmetry, can spread out a carrier that the real crystal traps.", "The crystal comes out as a metal with its U, which suits insulators: a U favours moments, and an order of charges or orbitals that would open a gap can be missed."]}, "run_times": {"this_property": ["r²SCAN+U single point with electric field gradients, 2 runs (20 atoms, spin-polarised): 44 s (9×9×9 k-mesh) and 49 s (7×7×7 k-mesh) on 16 vCPUs (Intel Xeon).", "r²SCAN+U single point (20 atoms, 7×7×7 k-mesh, spin-polarised): 16 s on 16 vCPUs (AMD EPYC).", "Together these used 29 vCPU-minutes."]}}